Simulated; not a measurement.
{"formula": "Nb2TeO8", "space_group": "C2/m", "property": "relaxed structure and formation energy", "method": {"name": "r²SCAN", "program": "dft", "known_error": "On oxides and halides in our tests, it missed measured formation enthalpies by 0.07 eV per atom and volumes by 1% on average. Its competing phases and elements may have used any of our builds. Put on one zero, their energies agreed within 0.13 meV per atom in nine of ten, but about one magnetic run in fifty ended in another state."}, "notes": ["A learned potential took the relaxation's first steps, and DFT finished it. No distortion of lower symmetry was looked for, except any that an order of spins or orbitals brings, so the crystal may be unstable against one.", "The values with spin–orbit coupling rest on a further run, with no atom moved. All the others leave it out.", "The hull is built from a list of measured and predicted phases of these elements, in the same method. Most of those were relaxed by a learned potential and then loosely by DFT, which in a few left the potential's cell as it was.", "In our tests the cohesive energies of 22 transition metals missed by 0.4 eV per atom on average, and a compound carries its elements' errors in proportion.", "A label such as O1 counts that element's sites, in the structure's order.", "The formation energy is relative to bcc Nb, trigonal Te and O₂ molecules.", "The gap in r²SCAN is typically 20 to 30% too narrow, by our tests."], "structure": {"cell": {"a": 9.078, "b": 6.009, "c": 5.755, "beta": 96.58}, "sites": [["Nb", "4i", 0.3725, 0, 0.3023], ["Te", "2a", 0, 0, 0], ["O", "4i", 0.1589, 0, 0.2449], ["O", "4i", 0.3928, 0, 0.6188], ["O", "8j", 0.1013, 0.2223, 0.8427]], "relaxed_in": "r²SCAN", "before_relaxation": {"source": "a calculated one from the Alexandria database", "space_group": "C2/m", "cell": {"a": 9.224, "b": 6.139, "c": 5.695, "beta": 95.99}, "sites": [["Nb", "4i", 0.3719, 0, 0.3025], ["Te", "2a", 0, 0, 0], ["O", "4i", 0.1585, 0, 0.2483], ["O", "4i", 0.3934, 0, 0.6266], ["O", "8j", 0.102, 0.2202, 0.8386]]}}, "values": {"formation_energy_eV_per_atom": -2.112, "energy_above_hull_meV_per_atom": 65, "cohesive_energy_eV_per_atom": 5.55, "band_gap_eV": 2.86, "gap_is_direct": false, "least_direct_gap_eV": 2.94, "density_g_per_cm3": 4.7, "volume_Å3_per_atom": 14.18, "magnetic_order": "none", "formation_energy_with_spin_orbit_eV_per_atom": -2.105, "band_gap_with_spin_orbit_eV": 2.86, "least_direct_gap_with_spin_orbit_eV": 2.95, "dimensions_of_bonding": 3, "is_polar": false, "nearest_neighbours_Å": {"Nb–O": 1.81, "Te–O": 1.9}, "neighbours": {"Nb": "5 O at 1.81 to 2.13 Å [NbO₅ trigonal bipyramid]", "Te": "6 O (2 at 1.90 and 4 at 1.91 Å) [TeO₆ octahedron]", "O1": "1 Te at 1.90 Å and 1 Nb at 1.93 Å (Te–O–Nb 142°)", "O2": "2 Nb at 1.81 and 2.13 Å (101° apart)", "O3": "1 Nb at 1.89 Å and 1 Te at 1.91 Å (Nb–O–Te 157°)"}, "shortest_distances_of_other_pairs_Å": {"Nb–Nb": 3.05}, "lowest_mixture_of_other_formulas": [{"formula": "Nb2O5", "space_group": "C2/c", "share_of_atoms": 0.636, "formation_energy_eV_per_atom": -2.889, "structure_is_from": "the Materials Project"}, {"formula": "TeO3", "space_group": "R-3c", "share_of_atoms": 0.364, "formation_energy_eV_per_atom": -0.932, "structure_is_from": "the Materials Project"}], "energy_above_that_mixture_meV_per_atom": 65}, "notes_on_the_results": {"notes": ["Through its 5 O, Nb shares an edge with 1 Nb, and corners with 3 Te. Through its 6 O, Te shares corners with 6 Nb.", "Another structure of this formula, one from the Materials Project in space group C2/c, lies 119 meV per atom above the crystal.", "No moments survive from a start with parallel spins.", "The band gap is indirect, from a point near k = (0, 0.27, 0) to the zone-boundary point k = (1, 0, 0). The least direct gap lies at the zone-boundary point k = (1, 0, 0). Here k is in the reciprocal axes of the conventional cell."]}, "run_times": {"relaxation_and_ground_state": ["The learned potential PET-MAD, first guess at the structure, which DFT may not use (11 atoms): 15 s on 4 vCPUs (AMD EPYC).", "r²SCAN single point, 3 runs (11 atoms): from 8 s (48 k-points) to 18 s (240 k-points) on 4 vCPUs (AMD EPYC), summing to 38 s.", "r²SCAN relaxation (11 atoms, 60 k-points, 9 steps): 21 s on 4 vCPUs (AMD EPYC).", "r²SCAN single point with band energies (11 atoms, 60 k-points, bands at 122 k-points): 9 s on 16 vCPUs (AMD EPYC).", "r²SCAN single point with band energies (11 atoms, 60 k-points, bands at 19 k-points): 10 s on 4 vCPUs (AMD EPYC).", "r²SCAN+SOC single point with band energies (11 atoms, 48 k-points, bands at 13 k-points): 9 s on 16 vCPUs (AMD EPYC).", "Together these used 10 vCPU-minutes."]}}